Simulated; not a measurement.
{"formula": "SrLaAuS3", "space_group": "Cmcm", "property": "elastic stiffness", "method": {"name": "r²SCAN, from the stresses under strains of about 1% with the atoms relaxed, at 0 K", "program": "dft", "known_error": "In our tests of r²SCAN on semiconductors and insulators without moments, the bulk modulus was typically 6% from the measured one (167 crystals), and the shear modulus 4%, mostly too high (57)."}, "notes": ["The constants are the independent ones, in Voigt's notation, with x along a and y in the plane of a and b.", "The values leave out spin–orbit coupling.", "The remaining notes are on the crystal's structure and ground state.", "The gap in r²SCAN is typically 20 to 30% too narrow, by our tests."], "values": {"bulk_modulus_GPa": null, "shear_modulus_GPa": null, "young_modulus_GPa": null, "poisson_ratio": null, "elastically_stable": false, "elastic_constants_GPa": {"C11": 118, "C12": 38.5, "C13": 25.5, "C22": 74.0, "C23": 33.1, "C33": 90.0, "C44": -3.0, "C55": 27.8, "C66": 33.6}, "density_g_per_cm3": 5.82}, "structure": {"cell": {"a": 4.126, "b": 13.342, "c": 10.78}, "sites": [["Sr", "4c", 0, 0.2474, 0.25], ["La", "4a", 0, 0, 0], ["Au", "4c", 0, 0.5282, 0.25], ["S", "4c", 0, 0.9107, 0.25], ["S", "8f", 0, 0.3559, 0.569]], "relaxed_in": "r²SCAN", "starting_structure": "a calculated one from the Open Quantum Materials Database"}, "ground_state": {"method": "r²SCAN", "program": "dft", "energy_above_hull_meV_per_atom": 77, "magnetic_order": "none"}, "notes_on_the_results": {"notes": ["The crystal is mechanically unstable, and has no moduli: the strain ε₄ lowers its energy."]}, "run_times": {"this_property": ["r²SCAN relaxation in a fixed cell for the elastic constants, 7 runs (12 atoms, 80 k-points): from 9 s (3 steps) to 23 s (6 steps) on 16 vCPUs (AMD EPYC), summing to 2.0 min."]}}